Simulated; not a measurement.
{"material": "amorphous Er₀.₆La₀.₄O₁.₅ on GaN", "family": "amorphous insulators on GaN and silicon carbide", "design": {"channel": "GaN", "host": "Er", "guest": "La", "share": 0.4, "nitrogen": 0}, "what": "band alignment of amorphous Er₀.₆La₀.₄O₁.₅ on GaN(0001)", "method": "The line-up is the mean of 10 stacks in r²SCAN, and the insulator's edges are the median of 6 vibrating cells in dielectric-dependent PBE0. All were quenched with the learned potential PET-MAD. The channel's edges are HSE06's, with spin–orbit coupling. The code is our DFT code, but for the channel's lattice and spin–orbit shift and the permittivity, which are VASP's. The interfaces are abrupt, with no interlayer. A stack has a gap if r²SCAN gives it over 0.3 eV at its one k-point. The others are averaged in, and the barriers are unsound if they are the majority. The optical permittivity is from r²SCAN in VASP.", "check_against_measurements": {"summary": "Barriers for holes were compared with 18 photoemission values from three groups, mostly of simple oxides on GaN. A change of insulator within one group's values was 0.63 eV off, against 1.03 eV for predicting no change, but among the metal oxides alone it was hardly better than predicting no change. Barriers for electrons failed the same check (1.6 eV off, no better than no change), and oxynitrides, the interface's own dipole and the other properties are unchecked.", "properties": {"barrier for holes": {"bar": "missed, with an error in a change of 0.63 eV, where 0.5 was allowed and predicting no change gives 1.03", "least_change_taken_as_resolved": "0.65 eV"}}, "failed": {"barrier for electrons": "an error in a change of 1.63 eV, against a bar of 0.50 and 1.60 for predicting no change"}}, "known_limit": "Against 12 measured cases on GaN and SiC, ten of this method's conduction edges were within about 0.8 eV, as often high as low. MgO's was about 3 eV too low, and that of an oxide of Al and Ti 1.5 eV too high. So a change in the barrier for electrons between insulators was no better than predicting none. Where our DFT code holds a lanthanide's 4f shell in the core, it uses pslibrary's PAW files with an added f projector. That projector was set by agreement with VASP, so a repeat in VASP isn't wholly independent.", "caveats": ["The learned potential treated Er as Y. DFT has Er with its 4f shell in the core, so the edges leave out any 4f levels.", "By our own rule, a cell is partly crystallised if its cations' strongest Bragg peak is over half a perfect crystal's. Glassy ones have 0.15 to 0.4 of it, and some lie between.", "The hybrid's gaps of these glasses can miss those of real films by about 2 eV either way. Silica's is 9.9 eV against a measured 8.9 (Afanas'ev and Stesmans, 2000), and MgO's barriers on GaN are 2.3 eV for holes and 0.1 for electrons, against a measured 1.2 and 2.8 (Supardan and colleagues, 2019)."], "percent_of_stacks_with_a_gap": 100.0, "channel_gap_ev": 3.154, "values": {"electron_barrier_ev": 1.861, "hole_barrier_ev": 0.432, "insulator_gap_ev": 5.447, "density_g_cm3": 7.516, "optical_permittivity": 3.934}, "standard_errors_of_sampling": {"electron_barrier_ev": 0.181, "hole_barrier_ev": 0.121, "insulator_gap_ev": 0.139, "density_g_cm3": 0.053, "optical_permittivity": 0.024}, "partly_crystallised_but_counted_with_the_rest": {"stacks": "0 of 10", "cells_of_the_glass": "2 of 6"}, "definitions": "The barrier for holes is the channel's valence edge less the insulator's, and that for electrons is the insulator's conduction edge less the channel's. By our own rule, the glass's valence edge passes over one filled level for every 20 anions, which in oxides usually puts it 0.2 to 0.7 eV under the highest, and with nitrogen can put it further. Its conduction edge passes over up to as many empty levels that are spread over fewer than ten atoms.", "run_times": ["r²SCAN and HSE06 on the channel's crystal in our DFT code (4 atoms): 11 s on 16 vCPUs (Intel Xeon).", "melt, quench and vibrations of the glass with PET-MAD, 6 runs (95 atoms): 1,516 to 1,742 s each on 4 vCPUs (AMD EPYC).", "r²SCAN relaxation of the glass in our DFT code, 6 runs (95 atoms): 236 to 958 s each on 16 vCPUs (Intel Xeon).", "levels of the glass in our DFT code, once with HSE06 and twice with dielectric-dependent PBE0, 6 runs (95 atoms): 348 to 632 s each on 16 vCPUs (Intel Xeon).", "melt and quench of the insulator on the channel with PET-MAD, 10 runs (277 atoms): 1,313 to 5,399 s each on 16 vCPUs (AMD EPYC).", "r²SCAN relaxation of the stack in our DFT code, 10 runs (367 atoms): 609 to 1,323 s each on 16 vCPUs (Intel Xeon)."]}